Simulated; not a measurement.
{"formula": "SrCu2GeSe4", "space_group": "Ama2", "property": "point defect", "of": {"defect": "Ge vacancy"}, "method": {"name": "HSE06 supercell at one k-point, with the atoms held where r²SCAN left them after a search in PBEsol, and corrected for its size", "program": "VASP 6.6.1, with our DFT code for the band gap and the permittivities, our DFT code for the search for higher spins, and pydefect 0.10.1 for the correction"}, "notes": ["Charges from +2 to −4 were calculated, in a supercell of 48 atoms whose images lie 10.8 Å apart. There, at one mean-value k-point, away from Γ, VASP relaxed 48 defect structures with PBEsol, and then, with r²SCAN, the best at each charge that the defect held. A relaxation stops, often at its first step in the second functional, once it is predicted to gain under 4 meV more in the first or 8 meV in the second, and that gain is counted. One that runs out of steps may have up to 50 meV left. The size correction (after Kumagai and Oba) uses a static permittivity of 11.5 to 12.7 by axis.", "The remaining notes are on the crystal's structure and ground state.", "r²SCAN puts Cu's and Ag's filled d levels too high, so such a compound's gap is typically 0.6 to 1.1 eV too narrow, and can close."], "caution": "Some of these results are doubtful; see the notes after them.", "structure": {"cell": {"a": 10.763, "b": 10.816, "c": 6.57}, "sites": [["Sr", "4a", 0, 0, 0], ["Cu", "8c", 0.1301, 0.2189, 0.4054], ["Ge", "4b", 0.25, 0.3536, 0.903], ["Se", "4b", 0.25, 0.0522, 0.2451], ["Se", "4b", 0.25, 0.3934, 0.2587], ["Se", "8c", 0.0765, 0.2471, 0.7589]], "relaxed_in": "r²SCAN", "starting_structure": "a calculated one from the Materials Project"}, "values": {"host_band_gap_eV": 1.7, "stable_charges": null, "transition_levels": [{"charges": "+2/-1", "above_valence_band_eV": null, "below_conduction_band_eV": null}, {"charges": "-1/-2", "above_valence_band_eV": null, "below_conduction_band_eV": null}, {"charges": "-2/-3", "above_valence_band_eV": 1.61, "below_conduction_band_eV": 0.09}]}, "ground_state": {"method": "r²SCAN", "program": "our DFT code", "energy_above_hull_meV_per_atom": 12, "magnetic_order": "none"}, "notes_on_the_results": {"notes": ["VASP then ran HSE06 on eight of the defect's structures and on the perfect cell, with the atoms held. Those are the states that were stable in r²SCAN or might become so, and the hybrid hasn't tested any other charge. The valence-band top is the perfect cell's highest level, moved by r²SCAN's step from its k-point to the true top, and the gap of 1.7 eV is HSE06's by our DFT code.", "A hybrid can put a charge's structures and spins in another order than r²SCAN does, and tends to favour bonds between anions. So any other one that r²SCAN had relaxed was to be repeated too, if by r²SCAN's differences of energy it would come within 0.2 eV of being stable in HSE06, or within 0.8 eV where it has more such bonds than r²SCAN's choice. That added one run, at a charge of 0, but that changes none of the stable states.", "The level (−2/−3) lies 1.61 eV above the valence-band top and 0.09 eV below the conduction-band bottom.", "At a charge of −3, with one unpaired electron and 63% of the atoms' spin on two Se, its 4 nearest Se (at first 2.39 Å away) move by up to 0.1 Å outwards and 0.3 Å inwards. At a charge of −2, one Se atom nearby moves 1.1 Å, and then has 2 Cu at 2.37 Å and 1 Se at 2.58 Å. At a charge of −1, with one unpaired electron and 69% of the atoms' spin on two Se and two Cu, one Se atom nearby moves 1.1 Å, and then has 2 Cu at 2.37 Å and 1 Se at 2.55 Å. At a charge of +2, one Se atom nearby moves 2.3 Å, into the empty site, and then has 3 Se at 2.44 to 2.47 Å.", "Where a closed shell's last filled and first empty orbitals lay close in energy and were at least partly localised, our DFT code relaxed it in r²SCAN both without spin and as a triplet. For the charge of −2, where they lay 0.38 eV apart, the triplet was then relaxed in VASP too, and there it lies 0.04 eV higher than the closed shell. So the spin at −2 is unsure in r²SCAN. Our DFT code then ran HSE06 on both spins, each held at its own structure in r²SCAN. In HSE06 the triplet at −2 is 0.34 eV higher than the closed shell. At the closed shell's structure instead, the triplet lies 0.75 eV higher than the closed shell. No state with opposed spins and no net moment was sought.", "At a charge of −2 or above, the vacancy's holes can bond the anions around it in many ways. So further starting structures brought those anions together, or moved one towards the empty site. The most promising new structures, if any, were also relaxed in r²SCAN, and count where it finds them clearly lower. A still lower one isn't ruled out. That near the conduction-band bottom, and at so high a charge, (−2/−3) may not lie in the gap at all, given the error of the correction for the cell's size.", "At a charge of +2 it has in effect become Se on Ge's site beside a vacancy of Se. No barrier to that change was calculated, so a plain vacancy may persist, with other levels. Only the nearest neighbours are listed, so longer bonds may be left out.", "The closed shell at a charge of −4 didn't come out stable, but may be, since in r²SCAN the size correction and the valence-band top's move to HSE06's come to over two thirds of its level's height.", "The study in r²SCAN has these doubts, which the hybrid hasn't tested. With the Fermi level at the conduction-band bottom, Cu on Ge's site and a distant vacancy of Cu together may cost less, so there this vacancy may turn into such a pair.", "Separate calculations, on this crystal or similar ones, suggest that, at a charge of 0, −1, −2, −3 or −4, the vacancy may have a lower structure than this search found, in which an atom of another element has left its own site for the empty one. So the values that this is estimated to change most aren't given, and others may be off by some tenths of an eV. The other values and notes are for the structures that were found, which may persist behind a barrier that wasn't calculated."], "on_the_method": {"known_error": "This sort of defect wasn't checked systematically, but donors' levels deeper than 0.1 eV were 0.3 eV from measured ones on average, and anion vacancies' 0.5 eV."}}, "run_times": {"this_property": ["Our DFT code, r²SCAN single point (16 atoms, 32 k-points): 11 s on 4 vCPUs (Intel Xeon 6975P-C).", "Our DFT code, HSE06 single point with band energies (16 atoms, 63 k-points, bands at 3 k-points): 6.8 min on 16 vCPUs (Intel Xeon).", "Our DFT code, r²SCAN single point with band energies (16 atoms, 63 k-points, bands at 4 k-points): 29 s on 4 vCPUs (Intel Xeon).", "Our DFT code, r²SCAN DFPT Γ-point phonons, permittivity and Born charges with their ground state (16 atoms, 75 k-points, 320-point k-mesh for the density and further k-points of its own for the field's response): 8.2 min on 16 vCPUs (AMD EPYC).", "pydefect, finite-size charge corrections, 62 runs: 2 to 4 s each on 4 vCPUs, summing to 2.5 min.", "Our DFT code, r²SCAN relaxation of a supercell's atoms, to compare its spins, 2 runs (47 atoms, 1 k-point): 2.3 min (3 steps) and 6.9 min (spin-polarised, 5 steps) on 4 vCPUs (Intel Xeon).", "Our DFT code, HSE06 single point of a supercell, to compare its spins, 3 runs (47 atoms, 1 k-point): from 1.8 min to 4.9 min (spin-polarised) on 4 vCPUs (Intel Xeon), summing to 11 min.", "Its runs, timed or not, include those on the perfect crystal, and the semilocal search for the defect's structures."]}}